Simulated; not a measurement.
{"formula": "AgMn4O8", "space_group": "I4/m", "property": "magnetic ground state among collinear orders", "method": {"name": "r²SCAN", "program": "dft", "known_error": "On oxides and halides that come out as metals without a U in our tests, it told rightly whether a magnet has a net moment or is an antiferromagnet in 25 of 44, and gave moments to 32 of 38 that have no magnetic order. Its competing phases and elements may have used any of our builds. Put on one zero, their energies agreed within 0.13 meV per atom in nine of ten, but about one magnetic run in fifty ended in another state."}, "notes": ["The moments are spins alone, and a site's is that within a sphere whose radius is about 0.4 of its atom's shortest bond.", "A label such as O2 counts that element's sites, in the structure's order.", "Plain r²SCAN's moments in the antiferromagnetic metals that we tested were about right where the measured ones are large, but 1 to 2 μB too high where those are about 2 μB or less. Plain r²SCAN also gives moments, small or large, to many metals that have no magnetic order.", "Without a U, r²SCAN can turn an insulating oxide or halide with moments into a metal."], "caution": "Some of these results are doubtful; see the notes after them.", "values": {"magnetic_order": "antiferromagnetic", "kind_of_order_is_decided_in_this_method": true, "net_moment_μB_per_formula_unit": 0.0, "site_moments_μB": {"Mn": [2.4, -2.4], "O2": [0.03, -0.03]}, "list_of_orders": [{"order": "parallel spins", "energy_meV_per_magnetic_atom": 0}, {"order": "spins opposed in none of the Mn–Mn pairs at 2.91 Å and half at 3.41 Å", "energy_meV_per_magnetic_atom": 1.4}, {"order": "the ground state's order (spins opposed in none of the Mn–Mn pairs at 2.91 Å and all at 3.41 Å)", "energy_meV_per_magnetic_atom": 3.5}, {"order": "spins opposed in half of the Mn–Mn pairs at 2.91 Å and half at 3.41 Å", "energy_meV_per_magnetic_atom": 13.2}]}, "structure": {"cell": {"a": 9.685, "c": 2.843}, "sites": [["Ag", "2a", 0, 0, 0], ["Mn", "8h", 0.1674, 0.3511, 0], ["O", "8h", 0.1524, 0.8022, 0], ["O", "8h", 0.1625, 0.543, 0]], "relaxed_in": "r²SCAN", "starting_structure": "a calculated one from the Open Quantum Materials Database"}, "ground_state": {"method": "r²SCAN", "program": "dft", "energy_above_hull_meV_per_atom": 15}, "notes_on_the_results": {"notes": ["By their coarse meshes of k-points, the list's energies can be several meV off.", "In r²SCAN+U the crystal comes out ferromagnetic instead.", "Spins are parallel out to 2.90 Å, and opposed in all of the Mn–Mn pairs at 3.38 Å and in none at 4.34 Å.", "This is the lowest state found from 14 collinear starts. The list's distances and energies, per Mn, are from rougher runs with fewer k-points, on the structure relaxed from parallel spins. With the two compared states relaxed and with the full k-points, this state lies 14.5 meV per Mn below parallel spins. The list leaves out further states, from +13.8 up.", "This order ends lower than in the list, after a relaxation that strains the crystal by up to 2.1%.", "The ground state's Fermi level lies about 0.5 eV above a gap of about 1.0 eV, with 1 electron between them for every 13 atoms."]}}